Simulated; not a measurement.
{"formula": "MnGaIrO6", "space_group": "C2/c", "property": "lattice thermal conductivity", "of": {"temperature_K": 300}, "method": {"name": "the phonons' Boltzmann equation with three-phonon, four-phonon and isotope scattering but none by spins, and wave-like tunnelling between branches, on forces from r²SCAN+U", "program": "The DFT code, phono3py 4.13 and FourPhonon 1.3, with our own scripts for the force constants", "known_error": "In our test of r²SCAN near 300 K on 44 crystals that are bonded in three dimensions, it lay typically 13% above single crystals' measured values and 50% above polycrystals', and one in ten was off by a factor of 2. None of those was a metal or a magnet, or held hydrogen."}, "notes": ["The conductivity is a mean over directions, for the perfect lattice as it is at 0 K, whether or not that survives to this temperature.", "The force constants were fitted to the forces in 40 randomly displaced supercells, without the long-range forces of Born charges, for which the crystal's gap in r²SCAN+U is too narrow.", "The forces are those of the antiferromagnetic state that was calculated, at 0 K. Heat that the spins carry is left out, and so is their scattering of phonons. That scattering would lower the lattice's part, above all where the spins are disordered. In our test at 300 K, MnF₂, MnO and MnTe, and NiO and Fe₂O₃ with a U, came out at 0.7 to 1.4 times their measured conductivities, but Cr₂O₃ at 3.4 times.", "The strongest bonds set the cubic forces' share, which says little of a loosely held atom.", "The carriers' medians are weighted by the heat that each mode carries, and that of the free path needn't be the product of the other two. These medians follow whichever modes still carry the heat, so more scattering can raise them.", "The carriers' speed along a direction is only its part that way, and the figures that name no direction are of the mean.", "Branches are counted from the lowest at each wavevector.", "The phonons' mesh has 350 wavevectors, and a listed mode's share of the heat is that of all its equivalent wavevectors together. The modes nearest Γ also stand for the longer waves that the mesh misses, so their shares, and those of the lowest frequencies, depend on the mesh.", "Tunnelling between branches is in the conductivity, and is left out of the shares of the heat and of the medians.", "The crystal is taken as perfectly ordered, and any mixing of its elements on one kind of site, as in a solid solution, would usually lower the conductivity, and greatly if their masses differ widely.", "The heat capacity and the diffusivity too are the vibrations' alone.", "Wavevectors q are in the reciprocal axes of the conventional cell.", "The values leave out spin–orbit coupling.", "The remaining notes are on the crystal's structure and ground state.", "The ground state's band edges weren't searched for again with spin–orbit coupling, so its gap with that may be too wide. The ground state's two gaps alone don't show whether spin–orbit coupling has inverted the bands.", "The magnetic orders were compared without spin–orbit coupling, which is strong on Ir, and can change which is lowest.", "r²SCAN+U can choose the wrong magnetic order, or give one to a crystal that really has none.", "With a U, an order of the d orbitals can distort a crystal far more than it really does."], "caution": "The crystal's structure or ground state is in some doubt; see the notes after the results.", "values": {"conductivity_W_per_m_K": 10, "conductivity_by_axis_W_per_m_K": {"a": 11, "b": 12, "c": 8.2}, "principal_conductivities_W_per_m_K": [6.2, 12, 13], "isotopically_pure_conductivity_W_per_m_K": 10, "conductivity_in_100_nm_grains_W_per_m_K": 6.0, "conductivity_by_axis_within_one_100_nm_grain_W_per_m_K": {"a": 6.2, "b": 6.7, "c": 4.8}, "frequency_below_which_heat_is_carried_in_100_nm_grains_cm-1": {"50%": 89, "90%": 240}, "percent_of_heat_by_the_lowest_three_branches_in_100_nm_grains": 59, "lattice_thermal_diffusivity_mm2_per_s": 3.5, "isochoric_heat_capacity_MJ_per_m3_K": 2.98, "heat_carriers": {"median_free_path_nm": 62, "median_speed_km_per_s": 3.1, "median_lifetime_ps": 17, "percent_of_heat_capacity_that_carries_half_the_heat": 0.67}, "heat_carriers_along_the_best_direction": {"median_speed_km_per_s": 2.6, "median_lifetime_ps": 18, "percent_of_heat_capacity_that_carries_half_the_heat": 0.38}, "heat_carriers_along_the_worst_direction": {"median_speed_km_per_s": 2.0, "median_lifetime_ps": 15, "percent_of_heat_capacity_that_carries_half_the_heat": 0.5}, "frequency_below_which_heat_is_carried_cm-1": {"50%": 72, "90%": 153}, "percent_of_heat_by_frequency_cm-1": {"0 to 50": 27, "50 to 100": 49, "100 to 150": 14, "150 to 200": 2, "200 to 250": 4, "250 to 300": 2, "over 300": 3}, "percent_of_heat_by_branch": {"1": 20, "2": 25, "3": 27, "4": 7, "5": 6, "6": 1, "7 to 54": 14}, "modes_that_carry_the_most_heat": [{"branch": 3, "at": "q = (0, 1/5, 0)", "equivalent_wavevectors": 2, "frequency_cm-1": 54, "speed_km_per_s": 6.7, "lifetime_ps": 55, "percent_of_heat": 5.3}, {"branch": 3, "at": "q = (0, 0, 1/5)", "equivalent_wavevectors": 2, "frequency_cm-1": 42, "speed_km_per_s": 5.9, "lifetime_ps": 72, "percent_of_heat": 5.3}, {"branch": 3, "at": "q = (1/7, 0, 0)", "equivalent_wavevectors": 2, "frequency_cm-1": 59, "speed_km_per_s": 6.4, "lifetime_ps": 32, "percent_of_heat": 3.5}, {"branch": 3, "at": "q = (1/7, 1/5, 0)", "equivalent_wavevectors": 4, "frequency_cm-1": 77, "speed_km_per_s": 6.2, "lifetime_ps": 18, "percent_of_heat": 2.9}, {"branch": 2, "at": "q = (1/7, 1/5, 0)", "equivalent_wavevectors": 4, "frequency_cm-1": 47, "speed_km_per_s": 3.8, "lifetime_ps": 42, "percent_of_heat": 2.5}, {"branch": 2, "at": "q = (1/7, 0, 0)", "equivalent_wavevectors": 2, "frequency_cm-1": 33, "speed_km_per_s": 3.5, "lifetime_ps": 67, "percent_of_heat": 2.2}, {"branch": 2, "at": "q = (0, 1/5, 1/5)", "equivalent_wavevectors": 4, "frequency_cm-1": 40, "speed_km_per_s": 3.8, "lifetime_ps": 37, "percent_of_heat": 2.0}, {"branch": 3, "at": "q = (0, 1/5, 1/5)", "equivalent_wavevectors": 4, "frequency_cm-1": 67, "speed_km_per_s": 5.8, "lifetime_ps": 15, "percent_of_heat": 2.0}], "heat_capacity_weighted_anharmonic_linewidth_percent_of_frequency": 1.4, "cubic_forces_at_classical_thermal_displacements_percent_of_harmonic": 15, "four_phonon_percent_of_heat_carrying_phonons_scattering": 4, "tunnelling_percent_of_conductivity": 3}, "structure": {"cell": {"a": 5.106, "b": 8.469, "c": 8.593, "beta": 93.52}, "sites": [["Mn", "4a", 0, 0, 0], ["Ga", "4e", 0, 0.3276, 0.25], ["Ir", "4e", 0, 0.6636, 0.25], ["O", "8f", 0.1385, 0.497, 0.6272], ["O", "8f", 0.1604, 0.1696, 0.6306], ["O", "8f", 0.1647, 0.1673, 0.1265]], "relaxed_in": "r²SCAN+U (U = 1.7 eV on Mn)", "starting_structure": "a calculated one from the Alexandria database"}, "ground_state": {"method": "r²SCAN+U", "program": "dft", "energy_above_hull_meV_per_atom": 135, "magnetic_order": "antiferromagnetic"}, "notes_on_the_results": {"notes": ["The direction of the lowest principal value lies 33° from c.", "The conductivity would be 4% higher without four-phonon scattering, and 1% higher in the relaxation-time approximation.", "Our own correction for the longest sound waves, which phono3py's mesh samples poorly, gives 17% of the conductivity.", "The grains' walls are taken to scatter every phonon. The conductivity in grains includes 0.31 W/(m K) of tunnelling, which was calculated again with the walls' scattering added to the modes' widths. The values by axis within one grain include tunnelling.", "By the fitted force constants, the lowest optical mode at Γ is 86 cm⁻¹, moving the atoms mostly along a, with 59% of its kinetic energy on Ir, 21% on O and 20% on Ga; and the lowest mode of the waves that double the cell, at q = (0, 0, 1/2), is 57 cm⁻¹, moving the atoms mostly along a, with 52% of its kinetic energy on Ir, 22% on O and 17% on Ga. A mode can be low because its atoms are heavy, so these shares needn't show which atom is held most loosely.", "A separate calculation of its harmonic spectrum, by frozen waves, found no imaginary mode at its own wavevectors.", "The remaining notes are on the crystal's structure and ground state.", "The crystal's relaxation began in space group P-31c with 18 atoms in the primitive cell, and didn't keep that symmetry.", "Against the structure on which the magnetic orders were first compared, the lowest one's relaxation strains the crystal by up to 5.6% and shifts atoms by up to 0.13 Å.", "The crystal has moments on Ir, which has no U, and in our tests on such compounds so narrow a gap in r²SCAN+U was typically a seventh of HSE06's."]}, "run_times": {"this_property": ["Drawing of randomly displaced supercells: 2 s on 4 vCPUs (AMD EPYC).", "r²SCAN+U single point, 44 runs (spin-polarised): from 2.4 min (108 atoms, 18 k-points) to 21 min (180 atoms, 32 k-points) on 16 vCPUs, summing to 4.7 h.", "phono3py and FourPhonon, phonon Boltzmann transport with three-phonon scattering and randomly sampled four-phonon processes, after a fit of force constants to given forces (18 atoms, 350 three-phonon q-points): 4.2 min on 16 vCPUs (Intel Xeon).", "Together these used 76 vCPU-hours."]}}